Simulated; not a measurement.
{"formula": "CaAgBiTe3", "space_group": "P2_1/m", "property": "spin–orbit splittings at the band edges", "method": {"name": "r²SCAN with spin–orbit coupling", "program": "dft", "known_error": "In our tests on 11 semiconductors with no atom heavier than tellurium, r²SCAN's split-off energies were typically 5% under the measured ones (in Carrier and Wei, arXiv:cond-mat/0403409), while its gaps are usually too narrow, and its spin splittings have had only one test against measurement (Sakano et al., arXiv:1205.3005)."}, "notes": ["The bands, and so the gap, were made self-consistent with spin–orbit coupling, with no atom moved.", "The crystal has an inversion, which with time reversal keeps every level twofold, so no band's spins are split.", "Coordinates of k are in the reciprocal axes of the conventional cell.", "The remaining notes are on the crystal's structure and ground state.", "The ground state's two gaps alone don't show whether spin–orbit coupling has inverted the bands.", "r²SCAN+rVV10 puts Cu's and Ag's filled d levels too high, so such a compound's gap is typically 0.6 to 1.1 eV too narrow, and can close.", "With spin–orbit coupling a gap in r²SCAN+rVV10 is usually too narrow, unless the bands are inverted, so it needn't be nearer the real one than the gap without."], "caution": "Some of these results are doubtful; see the notes after them.", "values": {"r²SCAN_gap_without_the_coupling_eV": 1.18, "r²SCAN_gap_with_the_coupling_eV": 0.33, "valence_top_at": "Γ", "conduction_bottom_at": "zone-boundary point k = (0.5, 0, −0.5)", "valence_spin_splitting_meV": 0, "valence_spin_splitting_coefficient_α_eV_Å": 0, "conduction_spin_splitting_meV": 0, "conduction_spin_splitting_coefficient_α_eV_Å": 0}, "structure": {"cell": {"a": 8.813, "b": 4.363, "c": 9.788, "beta": 101.76}, "sites": [["Ag", "2e", 0.076, 0.25, 0.0784], ["Ca", "2e", 0.1798, 0.25, 0.7581], ["Bi", "2e", 0.6705, 0.25, 0.6613], ["Te", "2e", 0.0892, 0.25, 0.3765], ["Te", "2e", 0.5862, 0.25, 0.3394], ["Te", "2e", 0.7392, 0.25, 0.9926]], "relaxed_in": "r²SCAN+rVV10", "starting_structure": "a calculated one from the Alexandria database"}, "ground_state": {"method": "r²SCAN+rVV10", "program": "dft", "energy_above_hull_meV_per_atom": 64, "magnetic_order": "none"}, "notes_on_the_results": {"notes": ["In so narrow a gap the coupling may have inverted the bands, which this calculation doesn't check.", "Without the coupling, the valence edge at Γ has three levels within 687 meV. With it, the second pair of levels there lies 443 meV lower than the first, and the third 810 meV lower. The closest fit to one threefold level has a split-off energy of 380 meV. That doesn't count as a value, since levels so far apart may be unrelated, and fit by chance.", "Without the coupling, the conduction edge isn't a threefold level that lies clear of the other bands, so it gets no split-off energy."]}, "run_times": {"this_property": ["r²SCAN single point, 2 runs (12 atoms): 13 s (30 k-points) and 27 s (100 k-points) on 4 vCPUs (AMD EPYC).", "r²SCAN single point with band energies, 3 runs (12 atoms, 30 k-points): from 11 s (bands at 52 k-points) to 16 s (bands at 85 k-points) on 16 vCPUs (AMD EPYC), summing to 38 s.", "r²SCAN single point with band energies (12 atoms, 30 k-points, bands at 22 k-points): 22 s on 4 vCPUs (AMD EPYC).", "r²SCAN+SOC single point with band energies (12 atoms, 30 k-points, with a search for the band edges over many further k-points): 26 s on 16 vCPUs (AMD EPYC).", "Together these used 21 vCPU-minutes."]}}